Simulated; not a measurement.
{"formula": "Y2Ge2O7", "space_group": "Fd-3m", "property": "point defect", "of": {"defect": "Gd on Y's site"}, "method": {"name": "r²SCAN supercell at one k-point, searched from several starting structures in PBEsol, corrected for its size, and set against HSE06's band edges, with the 4f electrons of Gd held in the core, as many as Gd³⁺ has, but put in the valence for a final correction to the energy", "program": "VASP 6.6.1, with our DFT code for the band edges and the permittivity, and pydefect 0.10.1 for the correction", "known_error": "This sort of defect wasn't checked systematically, but donors' levels deeper than 0.1 eV were 0.4 eV from measured ones on average, and anion vacancies' 0.6 eV; any level at which the 4f shell of Gd gains or loses an electron is missing, and so is any charge that needs one; formation energies were 0.5 eV off for Schottky and Frenkel pairs, nearly all in halides, and a like calculation of neutral oxygen vacancies was 0.8 eV off. The correction for Gd's 4f electrons hasn't been checked against measurement."}, "notes": ["O₂ is taken as no richer than at 1000 K and 1 bar, and all else is at 0 K.", "An electron that might trap itself beside it wasn't sought. Only the nearest neighbours are listed, so longer bonds may be left out. HSE06 often makes so wide a gap too narrow, by a few tenths of an eV or, in the widest, by over 2 eV, so levels may lie further from one edge or both than is given, and one just inside the true gap may be missed. The edges' error also passes into the formation energies of charged states, and of those with a shallow or localised carrier.", "The remaining notes are on the crystal's structure and ground state.", "The gap in r²SCAN is typically 20 to 30% too narrow, by our tests."], "caution": "Some of these results are doubtful; see the notes after them.", "values": {"host_band_gap_eV": 5.19, "stable_charges": [0], "transition_levels": [], "formation_energy_with_fermi_level_at_valence_band_top_eV": {"0": 0.11}, "formation_energy_with_fermi_level_in_mid_gap_eV": 0.11, "growth_for_these_energies": {"favours_the_defect": "most", "chemical_potentials_from_elements_at_0_K_eV": {"Gd": -5.06, "Y": -5.45}, "in_equilibrium_with": ["solid Gd₂Ge₂O₇ from OQMD"]}}, "structure": {"origin_choice": 2, "cell": {"a": 9.915}, "sites": [["Y", "16c", 0, 0, 0], ["Ge", "16d", 0.5, 0.5, 0.5], ["O", "8a", 0.125, 0.125, 0.125], ["O", "48f", 0.4236, 0.125, 0.125]], "relaxed_in": "r²SCAN", "starting_structure": "a calculated one from the Materials Project"}, "ground_state": {"method": "r²SCAN", "program": "our DFT code", "energy_above_hull_meV_per_atom": 0, "magnetic_order": "none"}, "notes_on_the_results": {"notes": ["Charges from +2 to −2 were calculated, in a supercell of 88 atoms whose images lie 9.9 Å apart. There, at one mean-value k-point, away from Γ, VASP relaxed 15 defect structures with PBEsol, and then, with r²SCAN, the best at each charge that the defect held. A relaxation stops, often at its first step in the second functional, once it is predicted to gain under 4 meV more in the first or 8 meV in the second, and that gain is counted. One that runs out of steps may have up to 50 meV left. The size correction (after Kumagai and Oba) uses a static permittivity of 16.7.", "Aligned by the mean electrostatic potential, HSE06's valence-band top lies 0.81 eV below r²SCAN's, and its conduction-band bottom 0.31 eV above r²SCAN's, whose gap is 4.07 eV with the supercell's settings. Unless it is said below, a deep level stays put while those edges move, so its depth changes by that edge's shift.", "At a charge of 0, it has 8 O at 2.18 to 2.46 Å, where Y had 8 O at 2.15 to 2.46 Å. At a charge of +1 the defect has the localised hole. 60% of its orbital is on one O, with 6% on another O nearby. The first O's 2 bonds to Ge, of 1.91 Å, lengthen by 0.05 Å, its bond to Gd, of 2.46 Å, lengthens by 0.16 Å, and its bond to Y, of 2.46 Å, lengthens by 0.21 Å.", "The following capture's numbers are only for information, and aren't settled, since the energy of one of its two charges isn't. At a charge of +1 the defect can capture an electron from the conduction-band bottom, which frees 4.64 eV. The atoms then move, by 2.4 amu^½ Å in mass-weighted distance, and give 0.99 eV to phonons, so the emission peaks at 3.66 eV. Of that relaxation, 0.34 eV is the correction for the cell's size, mostly for the ions' polarisation beyond it. The motion and its forces are only those within the cell. By the forces that set off that motion, the phonons' mean energy is 58 meV, and so the Huang–Rhys factor is 17. That makes the band 0.56 eV wide at half its height in the cold, and 0.63 eV at 300 K. The two states' parabolas cross 3.4 eV up, which is the classical barrier to capture without light. Any error in HSE06's gap passes into these energies.", "The 4f electrons of Gd are held in the core, so any band edge, level or trapping that they would bring is left out. But the competing phases have those electrons in the valence. So VASP repeated the finished supercell that way at a charge of 0, with the atoms held and seven more unpaired electrons, and likewise the ferromagnetic metal. That moved the formation energy by +0.38 eV at 0, which the energies here include. The change at 0 is taken to hold at a charge of +1 too, where Gd's own state is much the same.", "A hole traps itself beside it by 0.55 eV, and in the perfect crystal by 0.53 eV, so the defect hardly binds it, and the energy and levels at a charge of +1 aren't counted.", "These numbers aren't settled, and are only for information. With the Fermi level at the valence-band top, the formation energy came out at −0.43 eV at a charge of +1. A localised carrier's energy is from an orbital of the distorted cell without it, and moves with its band edge from r²SCAN to HSE06. Counted from the valence-band top, the runs put the level (+1/0) at 0.55 eV."]}, "run_times": {"this_property": ["Our DFT code, r²SCAN single point (22 atoms, 4×4×4 k-mesh): 6 s on 4 vCPUs (Intel Xeon 6975P-C).", "Our DFT code, HSE06 single point with band energies, 2 runs (22 atoms, 3×3×3 k-mesh, bands at 1 k-point): 18 to 24 s each on 16 vCPUs (AMD EPYC).", "Our DFT code, r²SCAN single point with band energies (22 atoms, 4×4×4 k-mesh, bands at 4 k-points): 7 s on 4 vCPUs (Intel Xeon 6975P-C).", "Our DFT code, r²SCAN DFPT Γ-point phonons, permittivity and Born charges with their ground state (22 atoms, 4×4×4 k-mesh, further k-points of its own for the field's response): 7.3 min on 4 vCPUs (AMD EPYC 7R43).", "pydefect, finite-size charge corrections, 18 runs: 2 to 5 s each on 4 vCPUs, summing to 48 s.", "Its runs, timed or not, include those on the perfect crystal, and any on an element, but not those behind its hull of competing phases."]}}